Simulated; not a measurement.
{"series": "the O vacancy in a stack of GeO₂ on Ge(001), by its depth at interface 2, Ge(001) under GeO₂", "what_changes": "its depth, and with it the local bonds and strain, and the potential of any built-in field, which in a glass is an accident of this small cell", "about": "These values are gathered from the members' own records, and the series may have further members that aren't given here. A pair of members is compared in the methods that have both. The methods disagree on it if two put it in opposite orders, each by more than any stated margin, and it's otherwise too close to tell if one is within that margin. Signs are counted likewise. A percentage is null where the mean size is within the margin. Agreement between methods doesn't show that they're right.", "quantities": [{"quantity": "the level +2/+1, in eV over the valence edge of Ge", "methods_and_checks": ["Plane-wave PAW DFT, with waves that fade out about a cutoff of 510 eV and end at 561, the one k-point (¼, ¼, ¼) and 0.01 eV of Gaussian smearing. The meta-GGA r²SCAN and the screened hybrid HSE06 each relaxed all the atoms, at a fixed lattice. Each cell is a periodic stack of 200 to 350 atoms or so, and a charge's images are corrected for in a model of layered dielectrics. Each charge has the lowest form that a search found near that site with the charge kept at the defect. Where a level lies outside the stack's gap, one of its charges is only metastable, and may lie several eV over a form that gives its carrier to the bands. A layer's band edges are calculated apart, in the same functional on a k-mesh, and lined up by the potential at its inner atoms. They are the bulk material's, and lack a thin layer's confinement, though a monolayer's are those of the lone sheet. A crystal's have r²SCAN's shift from spin–orbit coupling, which nothing else has, and a glass's lie in the tails of its bands. Against 10 measured levels of dangling bonds at Si and SiC under SiO₂, HSE06 was 0.58 eV off on average (28% of the gap). That failed our check, as it did no better between like cases than predicting no change. On Si its +1/0 levels were on average 0.31 eV too low (28%), and its 0/−1 levels 0.13 eV too high (12%). On SiC those of a C adatom over a second-layer C, which may not be the measured centre, were 2.01 eV too high (62%). Against 46 measured levels of main-group defects in bulk crystals, placed in the middle of such stacks' channels, HSE06 gave a value for 43, and was 0.13 eV off on average (7% of the gap). That missed our marks, but beat predicting no change between like cases. Against 24 measured levels of transition metals placed likewise, HSE06 was 0.18 eV off on average (13% of the gap). That passed our check. Against 9 measured levels in insulators, which are less surely assigned, HSE06 gave a value for 7, and was 0.54 eV off on average (8% of the insulator's calculated gap), mostly too low. That missed our marks, but beat predicting no change between like cases. Against 36 measured valence offsets at insulators, HSE06 was 0.73 eV off on average (36% of their size), mostly too low. That missed our marks, but beat predicting no change between like cases. HSE06's isotropic hyperfine couplings were a median of 22% from 9 measured ones. That missed our marks, but beat predicting no change between like cases."], "members": [{"member": "4.9 Å into the amorphous GeO₂ from interface 2, Ge(001) under GeO₂ (at O193, which was bonded to two Ge)", "note": "In HSE06 these two charges are never the lowest together. A cell of twice the area moves HSE06's energy of charge +2 by -0.18 eV and +1 by -0.18 eV, so the values aren't converged to better than that.", "HSE06": -0.02, "HISS": -0.04, "TASK": -0.31, "r²SCAN": -0.28}, {"member": "3.5 Å into the amorphous GeO₂ from interface 2, Ge(001) under GeO₂ (at O153, which was bonded to two Ge)", "note": "In HSE06 these two charges are never the lowest together.", "HSE06": -0.42, "HISS": -0.42, "TASK": -0.98, "r²SCAN": -0.66}, {"member": "2.5 Å into the amorphous GeO₂ from interface 2, Ge(001) under GeO₂ (at O191, which was bonded to two Ge)", "note": "A cell of twice the area moves HSE06's energy of charge +1 by +0.18 eV, so the values aren't converged to better than that.", "HSE06": -0.86, "HISS": -0.69, "TASK": -1.18, "r²SCAN": -1.13}, {"member": "0.9 Å into the amorphous GeO₂ from interface 2, Ge(001) under GeO₂ (at O176, which was bonded to two Ge)", "note": "In HSE06 these two charges are never the lowest together. In charge +1 the atoms ended in different forms in HSE06 and r²SCAN, so part of their difference is one of structure.", "HSE06": -0.11, "HISS": 0.04, "TASK": -0.25}], "agreement": {"margin": 0.05, "HISS against HSE06": {"on_each_member's_sign": {"agree": 2, "disagree": 0, "too_close_to_tell": 2}, "on_each_pair's_order": {"agree": 5, "disagree": 1}, "mean_difference": 0.075, "mean_absolute_difference_as_percent_of_the_mean_size": 24.1, "mean_absolute_difference_in_changes_between_members_as_percent_of_their_mean_size": 25.4}, "TASK against HSE06": {"on_each_member's_sign": {"agree": 3, "disagree": 0, "too_close_to_tell": 1}, "on_each_pair's_order": {"agree": 5, "disagree": 1}, "mean_difference": -0.328, "mean_absolute_difference_as_percent_of_the_mean_size": 92.9, "mean_absolute_difference_in_changes_between_members_as_percent_of_their_mean_size": 45.6}, "r²SCAN against HSE06": {"on_each_member's_sign": {"agree": 2, "disagree": 0, "too_close_to_tell": 1}, "on_each_pair's_order": {"agree": 3, "disagree": 0}, "mean_difference": -0.257, "mean_absolute_difference_as_percent_of_the_mean_size": 59.2, "mean_absolute_difference_in_changes_between_members_as_percent_of_their_mean_size": 3.6}}}, {"quantity": "the level +2/0, in eV over the valence edge of Ge", "methods_and_checks": ["Plane-wave PAW DFT, with waves that fade out about a cutoff of 510 eV and end at 561, the one k-point (¼, ¼, ¼) and 0.01 eV of Gaussian smearing. The meta-GGA r²SCAN and the screened hybrid HSE06 each relaxed all the atoms, at a fixed lattice. Each cell is a periodic stack of 200 to 350 atoms or so, and a charge's images are corrected for in a model of layered dielectrics. Each charge has the lowest form that a search found near that site with the charge kept at the defect. Where a level lies outside the stack's gap, one of its charges is only metastable, and may lie several eV over a form that gives its carrier to the bands. A layer's band edges are calculated apart, in the same functional on a k-mesh, and lined up by the potential at its inner atoms. They are the bulk material's, and lack a thin layer's confinement, though a monolayer's are those of the lone sheet. A crystal's have r²SCAN's shift from spin–orbit coupling, which nothing else has, and a glass's lie in the tails of its bands. Against 10 measured levels of dangling bonds at Si and SiC under SiO₂, HSE06 was 0.58 eV off on average (28% of the gap). That failed our check, as it did no better between like cases than predicting no change. On Si its +1/0 levels were on average 0.31 eV too low (28%), and its 0/−1 levels 0.13 eV too high (12%). On SiC those of a C adatom over a second-layer C, which may not be the measured centre, were 2.01 eV too high (62%). Against 46 measured levels of main-group defects in bulk crystals, placed in the middle of such stacks' channels, HSE06 gave a value for 43, and was 0.13 eV off on average (7% of the gap). That missed our marks, but beat predicting no change between like cases. Against 24 measured levels of transition metals placed likewise, HSE06 was 0.18 eV off on average (13% of the gap). That passed our check. Against 9 measured levels in insulators, which are less surely assigned, HSE06 gave a value for 7, and was 0.54 eV off on average (8% of the insulator's calculated gap), mostly too low. That missed our marks, but beat predicting no change between like cases. Against 36 measured valence offsets at insulators, HSE06 was 0.73 eV off on average (36% of their size), mostly too low. That missed our marks, but beat predicting no change between like cases. HSE06's isotropic hyperfine couplings were a median of 22% from 9 measured ones. That missed our marks, but beat predicting no change between like cases."], "members": [{"member": "4.9 Å into the amorphous GeO₂ from interface 2, Ge(001) under GeO₂ (at O193, which was bonded to two Ge)", "note": "A cell of twice the area moves HSE06's energy of charge +2 by -0.18 eV and +1 by -0.18 eV, so the values aren't converged to better than that.", "HSE06": -0.04, "HISS": 0.09, "TASK": -0.31, "r²SCAN": -0.29}, {"member": "3.5 Å into the amorphous GeO₂ from interface 2, Ge(001) under GeO₂ (at O153, which was bonded to two Ge)", "HSE06": -0.69, "HISS": -0.6, "TASK": -1.26, "r²SCAN": -0.86}, {"member": "0.9 Å into the amorphous GeO₂ from interface 2, Ge(001) under GeO₂ (at O176, which was bonded to two Ge)", "note": "In charge +1 the atoms ended in different forms in HSE06 and r²SCAN, so part of their difference is one of structure.", "HSE06": -0.91, "HISS": -0.87, "TASK": -1.17}], "agreement": {"margin": 0.05, "HISS against HSE06": {"on_each_member's_sign": {"agree": 2, "disagree": 0, "too_close_to_tell": 1}, "on_each_pair's_order": {"agree": 3, "disagree": 0}, "mean_difference": 0.0867, "mean_absolute_difference_as_percent_of_the_mean_size": 15.9, "mean_absolute_difference_in_changes_between_members_as_percent_of_their_mean_size": 10.3}, "TASK against HSE06": {"on_each_member's_sign": {"agree": 2, "disagree": 0, "too_close_to_tell": 1}, "on_each_pair's_order": {"agree": 2, "disagree": 1}, "mean_difference": -0.367, "mean_absolute_difference_as_percent_of_the_mean_size": 67.1, "mean_absolute_difference_in_changes_between_members_as_percent_of_their_mean_size": 35.6}, "r²SCAN against HSE06": {"on_each_member's_sign": {"agree": 1, "disagree": 0, "too_close_to_tell": 1}, "on_each_pair's_order": {"agree": 1, "disagree": 0}, "mean_difference": -0.21, "mean_absolute_difference_as_percent_of_the_mean_size": 57.5, "mean_absolute_difference_in_changes_between_members_as_percent_of_their_mean_size": 12.3}}}, {"quantity": "the level +1/0, in eV over the valence edge of Ge", "methods_and_checks": ["Plane-wave PAW DFT, with waves that fade out about a cutoff of 510 eV and end at 561, the one k-point (¼, ¼, ¼) and 0.01 eV of Gaussian smearing. The meta-GGA r²SCAN and the screened hybrid HSE06 each relaxed all the atoms, at a fixed lattice. Each cell is a periodic stack of 200 to 350 atoms or so, and a charge's images are corrected for in a model of layered dielectrics. Each charge has the lowest form that a search found near that site with the charge kept at the defect. Where a level lies outside the stack's gap, one of its charges is only metastable, and may lie several eV over a form that gives its carrier to the bands. A layer's band edges are calculated apart, in the same functional on a k-mesh, and lined up by the potential at its inner atoms. They are the bulk material's, and lack a thin layer's confinement, though a monolayer's are those of the lone sheet. A crystal's have r²SCAN's shift from spin–orbit coupling, which nothing else has, and a glass's lie in the tails of its bands. Against 10 measured levels of dangling bonds at Si and SiC under SiO₂, HSE06 was 0.58 eV off on average (28% of the gap). That failed our check, as it did no better between like cases than predicting no change. On Si its +1/0 levels were on average 0.31 eV too low (28%), and its 0/−1 levels 0.13 eV too high (12%). On SiC those of a C adatom over a second-layer C, which may not be the measured centre, were 2.01 eV too high (62%). Against 46 measured levels of main-group defects in bulk crystals, placed in the middle of such stacks' channels, HSE06 gave a value for 43, and was 0.13 eV off on average (7% of the gap). That missed our marks, but beat predicting no change between like cases. Against 24 measured levels of transition metals placed likewise, HSE06 was 0.18 eV off on average (13% of the gap). That passed our check. Against 9 measured levels in insulators, which are less surely assigned, HSE06 gave a value for 7, and was 0.54 eV off on average (8% of the insulator's calculated gap), mostly too low. That missed our marks, but beat predicting no change between like cases. Against 36 measured valence offsets at insulators, HSE06 was 0.73 eV off on average (36% of their size), mostly too low. That missed our marks, but beat predicting no change between like cases. HSE06's isotropic hyperfine couplings were a median of 22% from 9 measured ones. That missed our marks, but beat predicting no change between like cases."], "members": [{"member": "4.9 Å into the amorphous GeO₂ from interface 2, Ge(001) under GeO₂ (at O193, which was bonded to two Ge)", "note": "In HSE06 these two charges are never the lowest together. A cell of twice the area moves HSE06's energy of charge +2 by -0.18 eV and +1 by -0.18 eV, so the values aren't converged to better than that.", "HSE06": -0.05, "HISS": 0.22, "TASK": -0.32, "r²SCAN": -0.3}, {"member": "3.5 Å into the amorphous GeO₂ from interface 2, Ge(001) under GeO₂ (at O153, which was bonded to two Ge)", "note": "In HSE06 these two charges are never the lowest together.", "HSE06": -0.97, "HISS": -0.79, "TASK": -1.55, "r²SCAN": -1.06}, {"member": "2.5 Å into the amorphous GeO₂ from interface 2, Ge(001) under GeO₂ (at O191, which was bonded to two Ge)", "note": "A cell of twice the area moves HSE06's energy of charge +1 by +0.18 eV, so the values aren't converged to better than that.", "HSE06": -0.67, "HISS": -0.55, "TASK": -0.75, "r²SCAN": -0.91}, {"member": "0.9 Å into the amorphous GeO₂ from interface 2, Ge(001) under GeO₂ (at O176, which was bonded to two Ge)", "note": "In HSE06 these two charges are never the lowest together. In charge +1 the atoms ended in different forms in HSE06 and r²SCAN, so part of their difference is one of structure.", "HSE06": -1.72, "HISS": -1.78, "TASK": -2.08, "r²SCAN": -1.89}], "agreement": {"margin": 0.05, "HISS against HSE06": {"on_each_member's_sign": {"agree": 3, "disagree": 0, "too_close_to_tell": 1}, "on_each_pair's_order": {"agree": 6, "disagree": 0}, "mean_difference": 0.127, "mean_absolute_difference_as_percent_of_the_mean_size": 18.5, "mean_absolute_difference_in_changes_between_members_as_percent_of_their_mean_size": 19.8}, "TASK against HSE06": {"on_each_member's_sign": {"agree": 3, "disagree": 0, "too_close_to_tell": 1}, "on_each_pair's_order": {"agree": 6, "disagree": 0}, "mean_difference": -0.323, "mean_absolute_difference_as_percent_of_the_mean_size": 37.8, "mean_absolute_difference_in_changes_between_members_as_percent_of_their_mean_size": 29.9}, "r²SCAN against HSE06": {"on_each_member's_sign": {"agree": 3, "disagree": 0, "too_close_to_tell": 1}, "on_each_pair's_order": {"agree": 6, "disagree": 0}, "mean_difference": -0.188, "mean_absolute_difference_as_percent_of_the_mean_size": 22.0, "mean_absolute_difference_in_changes_between_members_as_percent_of_their_mean_size": 10.4}}}, {"quantity": "the level 0/−1, in eV over the valence edge of Ge", "methods_and_checks": ["Plane-wave PAW DFT, with waves that fade out about a cutoff of 510 eV and end at 561, the one k-point (¼, ¼, ¼) and 0.01 eV of Gaussian smearing. The meta-GGA r²SCAN and the screened hybrid HSE06 each relaxed all the atoms, at a fixed lattice. Each cell is a periodic stack of 200 to 350 atoms or so, and a charge's images are corrected for in a model of layered dielectrics. Each charge has the lowest form that a search found near that site with the charge kept at the defect. Where a level lies outside the stack's gap, one of its charges is only metastable, and may lie several eV over a form that gives its carrier to the bands. A layer's band edges are calculated apart, in the same functional on a k-mesh, and lined up by the potential at its inner atoms. They are the bulk material's, and lack a thin layer's confinement, though a monolayer's are those of the lone sheet. A crystal's have r²SCAN's shift from spin–orbit coupling, which nothing else has, and a glass's lie in the tails of its bands. Against 10 measured levels of dangling bonds at Si and SiC under SiO₂, HSE06 was 0.58 eV off on average (28% of the gap). That failed our check, as it did no better between like cases than predicting no change. On Si its +1/0 levels were on average 0.31 eV too low (28%), and its 0/−1 levels 0.13 eV too high (12%). On SiC those of a C adatom over a second-layer C, which may not be the measured centre, were 2.01 eV too high (62%). Against 46 measured levels of main-group defects in bulk crystals, placed in the middle of such stacks' channels, HSE06 gave a value for 43, and was 0.13 eV off on average (7% of the gap). That missed our marks, but beat predicting no change between like cases. Against 24 measured levels of transition metals placed likewise, HSE06 was 0.18 eV off on average (13% of the gap). That passed our check. Against 9 measured levels in insulators, which are less surely assigned, HSE06 gave a value for 7, and was 0.54 eV off on average (8% of the insulator's calculated gap), mostly too low. That missed our marks, but beat predicting no change between like cases. Against 36 measured valence offsets at insulators, HSE06 was 0.73 eV off on average (36% of their size), mostly too low. That missed our marks, but beat predicting no change between like cases. HSE06's isotropic hyperfine couplings were a median of 22% from 9 measured ones. That missed our marks, but beat predicting no change between like cases."], "members": [{"member": "4.9 Å into the amorphous GeO₂ from interface 2, Ge(001) under GeO₂ (at O193, which was bonded to two Ge)", "note": "In HSE06 these two charges are never the lowest together. A cell of twice the area moves HSE06's energy of charge +2 by -0.18 eV and +1 by -0.18 eV, so the values aren't converged to better than that.", "HSE06": 1.16, "HISS": 1.46, "TASK": 0.73, "r²SCAN": 0.88}, {"member": "3.5 Å into the amorphous GeO₂ from interface 2, Ge(001) under GeO₂ (at O153, which was bonded to two Ge)", "HSE06": 0.95, "HISS": 1.21, "TASK": 0.76, "r²SCAN": 0.59}, {"member": "2.5 Å into the amorphous GeO₂ from interface 2, Ge(001) under GeO₂ (at O191, which was bonded to two Ge)", "note": "A cell of twice the area moves HSE06's energy of charge +1 by +0.18 eV, so the values aren't converged to better than that.", "HSE06": 1.19, "HISS": 1.44, "TASK": 1.1, "r²SCAN": 0.85}, {"member": "0.9 Å into the amorphous GeO₂ from interface 2, Ge(001) under GeO₂ (at O176, which was bonded to two Ge)", "note": "In HSE06 these two charges are never the lowest together. In charge +1 the atoms ended in different forms in HSE06 and r²SCAN, so part of their difference is one of structure.", "HSE06": 1.96, "HISS": 2.42, "TASK": 1.64, "r²SCAN": 1.54}, {"member": "0.1 Å into the amorphous GeO₂ from interface 2, Ge(001) under GeO₂ (at O179, which was bonded to two Ge)", "note": "In HSE06 these two charges are never the lowest together.", "HSE06": 1.91, "HISS": 2.29, "TASK": 1.89, "r²SCAN": 1.53}, {"member": "0.8 Å into the Ge from interface 2, Ge(001) under GeO₂ (at O161, which was bonded to two Ge)", "note": "In charge −2 the atoms ended in different forms in HSE06 and r²SCAN, so part of their difference is one of structure. A cell of twice the area moves HSE06's energy of charge −1 by +0.21 eV and −2 by +0.18 eV, so the values aren't converged to better than that.", "HSE06": 0.85, "HISS": 1.12, "TASK": 0.84, "r²SCAN": 0.53}], "agreement": {"margin": 0.05, "HISS against HSE06": {"on_each_member's_sign": {"agree": 6, "disagree": 0}, "on_each_pair's_order": {"agree": 13, "disagree": 0, "too_close_to_tell": 2}, "mean_difference": 0.32, "mean_absolute_difference_as_percent_of_the_mean_size": 23.9, "mean_absolute_difference_in_changes_between_members_as_percent_of_their_mean_size": 17.0}, "TASK against HSE06": {"on_each_member's_sign": {"agree": 6, "disagree": 0}, "on_each_pair's_order": {"agree": 10, "disagree": 2, "too_close_to_tell": 3}, "mean_difference": -0.177, "mean_absolute_difference_as_percent_of_the_mean_size": 13.2, "mean_absolute_difference_in_changes_between_members_as_percent_of_their_mean_size": 36.6}, "r²SCAN against HSE06": {"on_each_member's_sign": {"agree": 6, "disagree": 0}, "on_each_pair's_order": {"agree": 13, "disagree": 0, "too_close_to_tell": 2}, "mean_difference": -0.35, "mean_absolute_difference_as_percent_of_the_mean_size": 26.2, "mean_absolute_difference_in_changes_between_members_as_percent_of_their_mean_size": 10.6}}}, {"quantity": "the level 0/−2, in eV over the valence edge of Ge", "methods_and_checks": ["Plane-wave PAW DFT, with waves that fade out about a cutoff of 510 eV and end at 561, the one k-point (¼, ¼, ¼) and 0.01 eV of Gaussian smearing. The meta-GGA r²SCAN and the screened hybrid HSE06 each relaxed all the atoms, at a fixed lattice. Each cell is a periodic stack of 200 to 350 atoms or so, and a charge's images are corrected for in a model of layered dielectrics. Each charge has the lowest form that a search found near that site with the charge kept at the defect. Where a level lies outside the stack's gap, one of its charges is only metastable, and may lie several eV over a form that gives its carrier to the bands. A layer's band edges are calculated apart, in the same functional on a k-mesh, and lined up by the potential at its inner atoms. They are the bulk material's, and lack a thin layer's confinement, though a monolayer's are those of the lone sheet. A crystal's have r²SCAN's shift from spin–orbit coupling, which nothing else has, and a glass's lie in the tails of its bands. Against 10 measured levels of dangling bonds at Si and SiC under SiO₂, HSE06 was 0.58 eV off on average (28% of the gap). That failed our check, as it did no better between like cases than predicting no change. On Si its +1/0 levels were on average 0.31 eV too low (28%), and its 0/−1 levels 0.13 eV too high (12%). On SiC those of a C adatom over a second-layer C, which may not be the measured centre, were 2.01 eV too high (62%). Against 46 measured levels of main-group defects in bulk crystals, placed in the middle of such stacks' channels, HSE06 gave a value for 43, and was 0.13 eV off on average (7% of the gap). That missed our marks, but beat predicting no change between like cases. Against 24 measured levels of transition metals placed likewise, HSE06 was 0.18 eV off on average (13% of the gap). That passed our check. Against 9 measured levels in insulators, which are less surely assigned, HSE06 gave a value for 7, and was 0.54 eV off on average (8% of the insulator's calculated gap), mostly too low. That missed our marks, but beat predicting no change between like cases. Against 36 measured valence offsets at insulators, HSE06 was 0.73 eV off on average (36% of their size), mostly too low. That missed our marks, but beat predicting no change between like cases. HSE06's isotropic hyperfine couplings were a median of 22% from 9 measured ones. That missed our marks, but beat predicting no change between like cases."], "members": [{"member": "4.9 Å into the amorphous GeO₂ from interface 2, Ge(001) under GeO₂ (at O193, which was bonded to two Ge)", "note": "A cell of twice the area moves HSE06's energy of charge +2 by -0.18 eV and +1 by -0.18 eV, so the values aren't converged to better than that.", "HSE06": 0.71, "HISS": 0.92, "TASK": 0.56, "r²SCAN": 0.48}, {"member": "0.9 Å into the amorphous GeO₂ from interface 2, Ge(001) under GeO₂ (at O176, which was bonded to two Ge)", "note": "In charge +1 the atoms ended in different forms in HSE06 and r²SCAN, so part of their difference is one of structure.", "HSE06": 1.32, "HISS": 1.7, "TASK": 1.11, "r²SCAN": 0.97}, {"member": "0.1 Å into the amorphous GeO₂ from interface 2, Ge(001) under GeO₂ (at O179, which was bonded to two Ge)", "HSE06": 1.27, "HISS": 1.63, "TASK": 1.3, "r²SCAN": 0.96}], "agreement": {"margin": 0.05, "HISS against HSE06": {"on_each_member's_sign": {"agree": 3, "disagree": 0}, "on_each_pair's_order": {"agree": 2, "disagree": 0, "too_close_to_tell": 1}, "mean_difference": 0.317, "mean_absolute_difference_as_percent_of_the_mean_size": 28.8, "mean_absolute_difference_in_changes_between_members_as_percent_of_their_mean_size": 27.9}, "TASK against HSE06": {"on_each_member's_sign": {"agree": 3, "disagree": 0}, "on_each_pair's_order": {"agree": 2, "disagree": 0, "too_close_to_tell": 1}, "mean_difference": -0.11, "mean_absolute_difference_as_percent_of_the_mean_size": 11.8, "mean_absolute_difference_in_changes_between_members_as_percent_of_their_mean_size": 39.3}, "r²SCAN against HSE06": {"on_each_member's_sign": {"agree": 3, "disagree": 0}, "on_each_pair's_order": {"agree": 2, "disagree": 0, "too_close_to_tell": 1}, "mean_difference": -0.297, "mean_absolute_difference_as_percent_of_the_mean_size": 27.0, "mean_absolute_difference_in_changes_between_members_as_percent_of_their_mean_size": 19.7}}}, {"quantity": "the level −1/−2, in eV over the valence edge of Ge", "methods_and_checks": ["Plane-wave PAW DFT, with waves that fade out about a cutoff of 510 eV and end at 561, the one k-point (¼, ¼, ¼) and 0.01 eV of Gaussian smearing. The meta-GGA r²SCAN and the screened hybrid HSE06 each relaxed all the atoms, at a fixed lattice. Each cell is a periodic stack of 200 to 350 atoms or so, and a charge's images are corrected for in a model of layered dielectrics. Each charge has the lowest form that a search found near that site with the charge kept at the defect. Where a level lies outside the stack's gap, one of its charges is only metastable, and may lie several eV over a form that gives its carrier to the bands. A layer's band edges are calculated apart, in the same functional on a k-mesh, and lined up by the potential at its inner atoms. They are the bulk material's, and lack a thin layer's confinement, though a monolayer's are those of the lone sheet. A crystal's have r²SCAN's shift from spin–orbit coupling, which nothing else has, and a glass's lie in the tails of its bands. Against 10 measured levels of dangling bonds at Si and SiC under SiO₂, HSE06 was 0.58 eV off on average (28% of the gap). That failed our check, as it did no better between like cases than predicting no change. On Si its +1/0 levels were on average 0.31 eV too low (28%), and its 0/−1 levels 0.13 eV too high (12%). On SiC those of a C adatom over a second-layer C, which may not be the measured centre, were 2.01 eV too high (62%). Against 46 measured levels of main-group defects in bulk crystals, placed in the middle of such stacks' channels, HSE06 gave a value for 43, and was 0.13 eV off on average (7% of the gap). That missed our marks, but beat predicting no change between like cases. Against 24 measured levels of transition metals placed likewise, HSE06 was 0.18 eV off on average (13% of the gap). That passed our check. Against 9 measured levels in insulators, which are less surely assigned, HSE06 gave a value for 7, and was 0.54 eV off on average (8% of the insulator's calculated gap), mostly too low. That missed our marks, but beat predicting no change between like cases. Against 36 measured valence offsets at insulators, HSE06 was 0.73 eV off on average (36% of their size), mostly too low. That missed our marks, but beat predicting no change between like cases. HSE06's isotropic hyperfine couplings were a median of 22% from 9 measured ones. That missed our marks, but beat predicting no change between like cases."], "members": [{"member": "4.9 Å into the amorphous GeO₂ from interface 2, Ge(001) under GeO₂ (at O193, which was bonded to two Ge)", "note": "In HSE06 these two charges are never the lowest together. A cell of twice the area moves HSE06's energy of charge +2 by -0.18 eV and +1 by -0.18 eV, so the values aren't converged to better than that.", "HSE06": 0.26, "HISS": 0.38, "TASK": 0.38, "r²SCAN": 0.08}, {"member": "3.5 Å into the amorphous GeO₂ from interface 2, Ge(001) under GeO₂ (at O153, which was bonded to two Ge)", "HSE06": 1.29, "HISS": 1.57, "TASK": 1.3, "r²SCAN": 0.85}, {"member": "0.9 Å into the amorphous GeO₂ from interface 2, Ge(001) under GeO₂ (at O176, which was bonded to two Ge)", "note": "In HSE06 these two charges are never the lowest together. In charge +1 the atoms ended in different forms in HSE06 and r²SCAN, so part of their difference is one of structure.", "HSE06": 0.67, "HISS": 0.97, "TASK": 0.58, "r²SCAN": 0.41}, {"member": "0.1 Å into the amorphous GeO₂ from interface 2, Ge(001) under GeO₂ (at O179, which was bonded to two Ge)", "note": "In HSE06 these two charges are never the lowest together.", "HSE06": 0.63, "HISS": 0.97, "TASK": 0.71, "r²SCAN": 0.39}, {"member": "0.8 Å into the Ge from interface 2, Ge(001) under GeO₂ (at O161, which was bonded to two Ge)", "note": "In charge −2 the atoms ended in different forms in HSE06 and r²SCAN, so part of their difference is one of structure. A cell of twice the area moves HSE06's energy of charge −1 by +0.21 eV and −2 by +0.18 eV, so the values aren't converged to better than that.", "HSE06": 0.95, "HISS": 1.24, "TASK": 0.91, "r²SCAN": 0.57}], "agreement": {"margin": 0.05, "HISS against HSE06": {"on_each_member's_sign": {"agree": 5, "disagree": 0}, "on_each_pair's_order": {"agree": 9, "disagree": 0, "too_close_to_tell": 1}, "mean_difference": 0.266, "mean_absolute_difference_as_percent_of_the_mean_size": 35.0, "mean_absolute_difference_in_changes_between_members_as_percent_of_their_mean_size": 19.3}, "TASK against HSE06": {"on_each_member's_sign": {"agree": 5, "disagree": 0}, "on_each_pair's_order": {"agree": 9, "disagree": 0, "too_close_to_tell": 1}, "mean_difference": 0.016, "mean_absolute_difference_as_percent_of_the_mean_size": 8.9, "mean_absolute_difference_in_changes_between_members_as_percent_of_their_mean_size": 22.7}, "r²SCAN against HSE06": {"on_each_member's_sign": {"agree": 5, "disagree": 0}, "on_each_pair's_order": {"agree": 9, "disagree": 0, "too_close_to_tell": 1}, "mean_difference": -0.3, "mean_absolute_difference_as_percent_of_the_mean_size": 39.5, "mean_absolute_difference_in_changes_between_members_as_percent_of_their_mean_size": 27.7}}}, {"quantity": "the formation energy of charge +2, in eV, with atoms exchanged with their elements and the Fermi level at the valence edge of Ge", "methods_and_checks": ["Plane-wave PAW DFT, with waves that fade out about a cutoff of 510 eV and end at 561, the one k-point (¼, ¼, ¼) and 0.01 eV of Gaussian smearing. The meta-GGA r²SCAN and the screened hybrid HSE06 each relaxed all the atoms, at a fixed lattice. Each cell is a periodic stack of 200 to 350 atoms or so, and a charge's images are corrected for in a model of layered dielectrics. Each charge has the lowest form that a search found near that site with the charge kept at the defect. Where a level lies outside the stack's gap, one of its charges is only metastable, and may lie several eV over a form that gives its carrier to the bands. A layer's band edges are calculated apart, in the same functional on a k-mesh, and lined up by the potential at its inner atoms. They are the bulk material's, and lack a thin layer's confinement, though a monolayer's are those of the lone sheet. A crystal's have r²SCAN's shift from spin–orbit coupling, which nothing else has, and a glass's lie in the tails of its bands. Against 10 measured levels of dangling bonds at Si and SiC under SiO₂, HSE06 was 0.58 eV off on average (28% of the gap). That failed our check, as it did no better between like cases than predicting no change. On Si its +1/0 levels were on average 0.31 eV too low (28%), and its 0/−1 levels 0.13 eV too high (12%). On SiC those of a C adatom over a second-layer C, which may not be the measured centre, were 2.01 eV too high (62%). Against 46 measured levels of main-group defects in bulk crystals, placed in the middle of such stacks' channels, HSE06 gave a value for 43, and was 0.13 eV off on average (7% of the gap). That missed our marks, but beat predicting no change between like cases. Against 24 measured levels of transition metals placed likewise, HSE06 was 0.18 eV off on average (13% of the gap). That passed our check. Against 9 measured levels in insulators, which are less surely assigned, HSE06 gave a value for 7, and was 0.54 eV off on average (8% of the insulator's calculated gap), mostly too low. That missed our marks, but beat predicting no change between like cases. Against 36 measured valence offsets at insulators, HSE06 was 0.73 eV off on average (36% of their size), mostly too low. That missed our marks, but beat predicting no change between like cases. HSE06's isotropic hyperfine couplings were a median of 22% from 9 measured ones. That missed our marks, but beat predicting no change between like cases."], "members": [{"member": "4.9 Å into the amorphous GeO₂ from interface 2, Ge(001) under GeO₂ (at O193, which was bonded to two Ge)", "note": "A cell of twice the area moves HSE06's energy of charge +2 by -0.18 eV and +1 by -0.18 eV, so the values aren't converged to better than that.", "HSE06": 3.44, "HISS": 3.49, "r²SCAN": 3.92}, {"member": "3.5 Å into the amorphous GeO₂ from interface 2, Ge(001) under GeO₂ (at O153, which was bonded to two Ge)", "HSE06": 5.18, "HISS": 5.45, "r²SCAN": 5.54}, {"member": "2.5 Å into the amorphous GeO₂ from interface 2, Ge(001) under GeO₂ (at O191, which was bonded to two Ge)", "note": "A cell of twice the area moves HSE06's energy of charge +1 by +0.18 eV, so the values aren't converged to better than that.", "HSE06": 5.07, "HISS": 5.24, "r²SCAN": 5.61}, {"member": "0.9 Å into the amorphous GeO₂ from interface 2, Ge(001) under GeO₂ (at O176, which was bonded to two Ge)", "note": "In charge +1 the atoms ended in different forms in HSE06 and r²SCAN, so part of their difference is one of structure.", "HSE06": 4.9, "HISS": 5.11}], "agreement": {"margin": 0.05, "all methods": {"on_each_member's_sign": {"agree": 4, "disagree": 0}, "on_each_pair's_order": {"agree": 5, "disagree": 1}}, "HISS against HSE06": {"on_each_member's_sign": {"agree": 4, "disagree": 0}, "on_each_pair's_order": {"agree": 6, "disagree": 0}, "mean_difference": 0.175, "mean_absolute_difference_as_percent_of_the_mean_size": 3.8, "mean_absolute_difference_in_changes_between_members_as_percent_of_their_mean_size": 13.0}, "r²SCAN against HSE06": {"on_each_member's_sign": {"agree": 3, "disagree": 0}, "on_each_pair's_order": {"agree": 2, "disagree": 1}, "mean_difference": 0.46, "mean_absolute_difference_as_percent_of_the_mean_size": 10.1, "mean_absolute_difference_in_changes_between_members_as_percent_of_their_mean_size": 10.3}}}, {"quantity": "the formation energy of charge +1, in eV, with atoms exchanged with their elements and the Fermi level at the valence edge of Ge", "methods_and_checks": ["Plane-wave PAW DFT, with waves that fade out about a cutoff of 510 eV and end at 561, the one k-point (¼, ¼, ¼) and 0.01 eV of Gaussian smearing. The meta-GGA r²SCAN and the screened hybrid HSE06 each relaxed all the atoms, at a fixed lattice. Each cell is a periodic stack of 200 to 350 atoms or so, and a charge's images are corrected for in a model of layered dielectrics. Each charge has the lowest form that a search found near that site with the charge kept at the defect. Where a level lies outside the stack's gap, one of its charges is only metastable, and may lie several eV over a form that gives its carrier to the bands. A layer's band edges are calculated apart, in the same functional on a k-mesh, and lined up by the potential at its inner atoms. They are the bulk material's, and lack a thin layer's confinement, though a monolayer's are those of the lone sheet. A crystal's have r²SCAN's shift from spin–orbit coupling, which nothing else has, and a glass's lie in the tails of its bands. Against 10 measured levels of dangling bonds at Si and SiC under SiO₂, HSE06 was 0.58 eV off on average (28% of the gap). That failed our check, as it did no better between like cases than predicting no change. On Si its +1/0 levels were on average 0.31 eV too low (28%), and its 0/−1 levels 0.13 eV too high (12%). On SiC those of a C adatom over a second-layer C, which may not be the measured centre, were 2.01 eV too high (62%). Against 46 measured levels of main-group defects in bulk crystals, placed in the middle of such stacks' channels, HSE06 gave a value for 43, and was 0.13 eV off on average (7% of the gap). That missed our marks, but beat predicting no change between like cases. Against 24 measured levels of transition metals placed likewise, HSE06 was 0.18 eV off on average (13% of the gap). That passed our check. Against 9 measured levels in insulators, which are less surely assigned, HSE06 gave a value for 7, and was 0.54 eV off on average (8% of the insulator's calculated gap), mostly too low. That missed our marks, but beat predicting no change between like cases. Against 36 measured valence offsets at insulators, HSE06 was 0.73 eV off on average (36% of their size), mostly too low. That missed our marks, but beat predicting no change between like cases. HSE06's isotropic hyperfine couplings were a median of 22% from 9 measured ones. That missed our marks, but beat predicting no change between like cases."], "members": [{"member": "4.9 Å into the amorphous GeO₂ from interface 2, Ge(001) under GeO₂ (at O193, which was bonded to two Ge)", "note": "A cell of twice the area moves HSE06's energy of charge +2 by -0.18 eV and +1 by -0.18 eV, so the values aren't converged to better than that.", "HSE06": 3.41, "HISS": 3.44, "r²SCAN": 3.64}, {"member": "3.5 Å into the amorphous GeO₂ from interface 2, Ge(001) under GeO₂ (at O153, which was bonded to two Ge)", "HSE06": 4.76, "HISS": 5.03, "r²SCAN": 4.88}, {"member": "2.5 Å into the amorphous GeO₂ from interface 2, Ge(001) under GeO₂ (at O191, which was bonded to two Ge)", "note": "A cell of twice the area moves HSE06's energy of charge +1 by +0.18 eV, so the values aren't converged to better than that.", "HSE06": 4.21, "HISS": 4.54, "r²SCAN": 4.48}, {"member": "0.9 Å into the amorphous GeO₂ from interface 2, Ge(001) under GeO₂ (at O176, which was bonded to two Ge)", "note": "In charge +1 the atoms ended in different forms in HSE06 and r²SCAN, so part of their difference is one of structure.", "HSE06": 4.79, "HISS": 5.15, "r²SCAN": 5.09}], "agreement": {"margin": 0.05, "all methods": {"on_each_member's_sign": {"agree": 4, "disagree": 0}, "on_each_pair's_order": {"agree": 5, "disagree": 0, "too_close_to_tell": 1}}, "HISS against HSE06": {"on_each_member's_sign": {"agree": 4, "disagree": 0}, "on_each_pair's_order": {"agree": 5, "disagree": 0, "too_close_to_tell": 1}, "mean_difference": 0.248, "mean_absolute_difference_as_percent_of_the_mean_size": 5.8, "mean_absolute_difference_in_changes_between_members_as_percent_of_their_mean_size": 22.4}, "r²SCAN against HSE06": {"on_each_member's_sign": {"agree": 4, "disagree": 0}, "on_each_pair's_order": {"agree": 5, "disagree": 0, "too_close_to_tell": 1}, "mean_difference": 0.23, "mean_absolute_difference_as_percent_of_the_mean_size": 5.4, "mean_absolute_difference_in_changes_between_members_as_percent_of_their_mean_size": 12.4}}}, {"quantity": "the formation energy of charge 0, in eV, with atoms exchanged with their elements", "methods_and_checks": ["Plane-wave PAW DFT, with waves that fade out about a cutoff of 510 eV and end at 561, the one k-point (¼, ¼, ¼) and 0.01 eV of Gaussian smearing. The meta-GGA r²SCAN and the screened hybrid HSE06 each relaxed all the atoms, at a fixed lattice. Each cell is a periodic stack of 200 to 350 atoms or so, and a charge's images are corrected for in a model of layered dielectrics. Each charge has the lowest form that a search found near that site with the charge kept at the defect. Where a level lies outside the stack's gap, one of its charges is only metastable, and may lie several eV over a form that gives its carrier to the bands. A layer's band edges are calculated apart, in the same functional on a k-mesh, and lined up by the potential at its inner atoms. They are the bulk material's, and lack a thin layer's confinement, though a monolayer's are those of the lone sheet. A crystal's have r²SCAN's shift from spin–orbit coupling, which nothing else has, and a glass's lie in the tails of its bands. Against 10 measured levels of dangling bonds at Si and SiC under SiO₂, HSE06 was 0.58 eV off on average (28% of the gap). That failed our check, as it did no better between like cases than predicting no change. On Si its +1/0 levels were on average 0.31 eV too low (28%), and its 0/−1 levels 0.13 eV too high (12%). On SiC those of a C adatom over a second-layer C, which may not be the measured centre, were 2.01 eV too high (62%). Against 46 measured levels of main-group defects in bulk crystals, placed in the middle of such stacks' channels, HSE06 gave a value for 43, and was 0.13 eV off on average (7% of the gap). That missed our marks, but beat predicting no change between like cases. Against 24 measured levels of transition metals placed likewise, HSE06 was 0.18 eV off on average (13% of the gap). That passed our check. Against 9 measured levels in insulators, which are less surely assigned, HSE06 gave a value for 7, and was 0.54 eV off on average (8% of the insulator's calculated gap), mostly too low. That missed our marks, but beat predicting no change between like cases. Against 36 measured valence offsets at insulators, HSE06 was 0.73 eV off on average (36% of their size), mostly too low. That missed our marks, but beat predicting no change between like cases. HSE06's isotropic hyperfine couplings were a median of 22% from 9 measured ones. That missed our marks, but beat predicting no change between like cases."], "members": [{"member": "4.9 Å into the amorphous GeO₂ from interface 2, Ge(001) under GeO₂ (at O193, which was bonded to two Ge)", "note": "A cell of twice the area moves HSE06's energy of charge +2 by -0.18 eV and +1 by -0.18 eV, so the values aren't converged to better than that.", "HSE06": 3.36, "HISS": 3.66, "r²SCAN": 3.34}, {"member": "3.5 Å into the amorphous GeO₂ from interface 2, Ge(001) under GeO₂ (at O153, which was bonded to two Ge)", "HSE06": 3.79, "HISS": 4.24, "r²SCAN": 3.82}, {"member": "2.5 Å into the amorphous GeO₂ from interface 2, Ge(001) under GeO₂ (at O191, which was bonded to two Ge)", "note": "A cell of twice the area moves HSE06's energy of charge +1 by +0.18 eV, so the values aren't converged to better than that.", "HSE06": 3.54, "HISS": 3.99, "r²SCAN": 3.57}, {"member": "0.9 Å into the amorphous GeO₂ from interface 2, Ge(001) under GeO₂ (at O176, which was bonded to two Ge)", "note": "In charge +1 the atoms ended in different forms in HSE06 and r²SCAN, so part of their difference is one of structure.", "HSE06": 3.08, "HISS": 3.38, "r²SCAN": 3.19}, {"member": "0.1 Å into the amorphous GeO₂ from interface 2, Ge(001) under GeO₂ (at O179, which was bonded to two Ge)", "HSE06": 2.7, "HISS": 3.01, "r²SCAN": 2.8}, {"member": "0.8 Å into the Ge from interface 2, Ge(001) under GeO₂ (at O161, which was bonded to two Ge)", "note": "In charge −2 the atoms ended in different forms in HSE06 and r²SCAN, so part of their difference is one of structure. A cell of twice the area moves HSE06's energy of charge −1 by +0.21 eV and −2 by +0.18 eV, so the values aren't converged to better than that.", "HSE06": 3.01, "HISS": 3.31, "r²SCAN": 3.17}], "agreement": {"margin": 0.05, "all methods": {"on_each_member's_sign": {"agree": 6, "disagree": 0}, "on_each_pair's_order": {"agree": 14, "disagree": 0, "too_close_to_tell": 1}}, "HISS against HSE06": {"on_each_member's_sign": {"agree": 6, "disagree": 0}, "on_each_pair's_order": {"agree": 15, "disagree": 0}, "mean_difference": 0.352, "mean_absolute_difference_as_percent_of_the_mean_size": 10.8, "mean_absolute_difference_in_changes_between_members_as_percent_of_their_mean_size": 16.5}, "r²SCAN against HSE06": {"on_each_member's_sign": {"agree": 6, "disagree": 0}, "on_each_pair's_order": {"agree": 14, "disagree": 0, "too_close_to_tell": 1}, "mean_difference": 0.0683, "mean_absolute_difference_as_percent_of_the_mean_size": 2.3, "mean_absolute_difference_in_changes_between_members_as_percent_of_their_mean_size": 16.5}}}, {"quantity": "the formation energy of charge −1, in eV, with atoms exchanged with their elements and the Fermi level at the valence edge of Ge", "methods_and_checks": ["Plane-wave PAW DFT, with waves that fade out about a cutoff of 510 eV and end at 561, the one k-point (¼, ¼, ¼) and 0.01 eV of Gaussian smearing. The meta-GGA r²SCAN and the screened hybrid HSE06 each relaxed all the atoms, at a fixed lattice. Each cell is a periodic stack of 200 to 350 atoms or so, and a charge's images are corrected for in a model of layered dielectrics. Each charge has the lowest form that a search found near that site with the charge kept at the defect. Where a level lies outside the stack's gap, one of its charges is only metastable, and may lie several eV over a form that gives its carrier to the bands. A layer's band edges are calculated apart, in the same functional on a k-mesh, and lined up by the potential at its inner atoms. They are the bulk material's, and lack a thin layer's confinement, though a monolayer's are those of the lone sheet. A crystal's have r²SCAN's shift from spin–orbit coupling, which nothing else has, and a glass's lie in the tails of its bands. Against 10 measured levels of dangling bonds at Si and SiC under SiO₂, HSE06 was 0.58 eV off on average (28% of the gap). That failed our check, as it did no better between like cases than predicting no change. On Si its +1/0 levels were on average 0.31 eV too low (28%), and its 0/−1 levels 0.13 eV too high (12%). On SiC those of a C adatom over a second-layer C, which may not be the measured centre, were 2.01 eV too high (62%). Against 46 measured levels of main-group defects in bulk crystals, placed in the middle of such stacks' channels, HSE06 gave a value for 43, and was 0.13 eV off on average (7% of the gap). That missed our marks, but beat predicting no change between like cases. Against 24 measured levels of transition metals placed likewise, HSE06 was 0.18 eV off on average (13% of the gap). That passed our check. Against 9 measured levels in insulators, which are less surely assigned, HSE06 gave a value for 7, and was 0.54 eV off on average (8% of the insulator's calculated gap), mostly too low. That missed our marks, but beat predicting no change between like cases. Against 36 measured valence offsets at insulators, HSE06 was 0.73 eV off on average (36% of their size), mostly too low. That missed our marks, but beat predicting no change between like cases. HSE06's isotropic hyperfine couplings were a median of 22% from 9 measured ones. That missed our marks, but beat predicting no change between like cases."], "members": [{"member": "4.9 Å into the amorphous GeO₂ from interface 2, Ge(001) under GeO₂ (at O193, which was bonded to two Ge)", "note": "A cell of twice the area moves HSE06's energy of charge +2 by -0.18 eV and +1 by -0.18 eV, so the values aren't converged to better than that.", "HSE06": 4.52, "HISS": 5.12, "r²SCAN": 4.22}, {"member": "3.5 Å into the amorphous GeO₂ from interface 2, Ge(001) under GeO₂ (at O153, which was bonded to two Ge)", "HSE06": 4.74, "HISS": 5.45, "r²SCAN": 4.42}, {"member": "2.5 Å into the amorphous GeO₂ from interface 2, Ge(001) under GeO₂ (at O191, which was bonded to two Ge)", "note": "A cell of twice the area moves HSE06's energy of charge +1 by +0.18 eV, so the values aren't converged to better than that.", "HSE06": 4.73, "HISS": 5.43, "r²SCAN": 4.42}, {"member": "0.9 Å into the amorphous GeO₂ from interface 2, Ge(001) under GeO₂ (at O176, which was bonded to two Ge)", "note": "In charge +1 the atoms ended in different forms in HSE06 and r²SCAN, so part of their difference is one of structure.", "HSE06": 5.04, "HISS": 5.8, "r²SCAN": 4.73}, {"member": "0.1 Å into the amorphous GeO₂ from interface 2, Ge(001) under GeO₂ (at O179, which was bonded to two Ge)", "HSE06": 4.61, "HISS": 5.3, "r²SCAN": 4.34}, {"member": "0.8 Å into the Ge from interface 2, Ge(001) under GeO₂ (at O161, which was bonded to two Ge)", "note": "In charge −2 the atoms ended in different forms in HSE06 and r²SCAN, so part of their difference is one of structure. A cell of twice the area moves HSE06's energy of charge −1 by +0.21 eV and −2 by +0.18 eV, so the values aren't converged to better than that.", "HSE06": 3.85, "HISS": 4.42, "r²SCAN": 3.7}], "agreement": {"margin": 0.05, "all methods": {"on_each_member's_sign": {"agree": 6, "disagree": 0}, "on_each_pair's_order": {"agree": 14, "disagree": 0, "too_close_to_tell": 1}}, "HISS against HSE06": {"on_each_member's_sign": {"agree": 6, "disagree": 0}, "on_each_pair's_order": {"agree": 14, "disagree": 0, "too_close_to_tell": 1}, "mean_difference": 0.672, "mean_absolute_difference_as_percent_of_the_mean_size": 14.7, "mean_absolute_difference_in_changes_between_members_as_percent_of_their_mean_size": 19.2}, "r²SCAN against HSE06": {"on_each_member's_sign": {"agree": 6, "disagree": 0}, "on_each_pair's_order": {"agree": 14, "disagree": 0, "too_close_to_tell": 1}, "mean_difference": -0.277, "mean_absolute_difference_as_percent_of_the_mean_size": 6.0, "mean_absolute_difference_in_changes_between_members_as_percent_of_their_mean_size": 14.6}}}, {"quantity": "the formation energy of charge −2, in eV, with atoms exchanged with their elements and the Fermi level at the valence edge of Ge", "methods_and_checks": ["Plane-wave PAW DFT, with waves that fade out about a cutoff of 510 eV and end at 561, the one k-point (¼, ¼, ¼) and 0.01 eV of Gaussian smearing. The meta-GGA r²SCAN and the screened hybrid HSE06 each relaxed all the atoms, at a fixed lattice. Each cell is a periodic stack of 200 to 350 atoms or so, and a charge's images are corrected for in a model of layered dielectrics. Each charge has the lowest form that a search found near that site with the charge kept at the defect. Where a level lies outside the stack's gap, one of its charges is only metastable, and may lie several eV over a form that gives its carrier to the bands. A layer's band edges are calculated apart, in the same functional on a k-mesh, and lined up by the potential at its inner atoms. They are the bulk material's, and lack a thin layer's confinement, though a monolayer's are those of the lone sheet. A crystal's have r²SCAN's shift from spin–orbit coupling, which nothing else has, and a glass's lie in the tails of its bands. Against 10 measured levels of dangling bonds at Si and SiC under SiO₂, HSE06 was 0.58 eV off on average (28% of the gap). That failed our check, as it did no better between like cases than predicting no change. On Si its +1/0 levels were on average 0.31 eV too low (28%), and its 0/−1 levels 0.13 eV too high (12%). On SiC those of a C adatom over a second-layer C, which may not be the measured centre, were 2.01 eV too high (62%). Against 46 measured levels of main-group defects in bulk crystals, placed in the middle of such stacks' channels, HSE06 gave a value for 43, and was 0.13 eV off on average (7% of the gap). That missed our marks, but beat predicting no change between like cases. Against 24 measured levels of transition metals placed likewise, HSE06 was 0.18 eV off on average (13% of the gap). That passed our check. Against 9 measured levels in insulators, which are less surely assigned, HSE06 gave a value for 7, and was 0.54 eV off on average (8% of the insulator's calculated gap), mostly too low. That missed our marks, but beat predicting no change between like cases. Against 36 measured valence offsets at insulators, HSE06 was 0.73 eV off on average (36% of their size), mostly too low. That missed our marks, but beat predicting no change between like cases. HSE06's isotropic hyperfine couplings were a median of 22% from 9 measured ones. That missed our marks, but beat predicting no change between like cases."], "members": [{"member": "4.9 Å into the amorphous GeO₂ from interface 2, Ge(001) under GeO₂ (at O193, which was bonded to two Ge)", "note": "A cell of twice the area moves HSE06's energy of charge +2 by -0.18 eV and +1 by -0.18 eV, so the values aren't converged to better than that.", "HSE06": 4.78, "HISS": 5.5, "r²SCAN": 4.29}, {"member": "3.5 Å into the amorphous GeO₂ from interface 2, Ge(001) under GeO₂ (at O153, which was bonded to two Ge)", "HSE06": 6.03, "HISS": 7.02, "r²SCAN": 5.27}, {"member": "0.9 Å into the amorphous GeO₂ from interface 2, Ge(001) under GeO₂ (at O176, which was bonded to two Ge)", "note": "In charge +1 the atoms ended in different forms in HSE06 and r²SCAN, so part of their difference is one of structure.", "HSE06": 5.71, "HISS": 6.77, "r²SCAN": 5.14}, {"member": "0.1 Å into the amorphous GeO₂ from interface 2, Ge(001) under GeO₂ (at O179, which was bonded to two Ge)", "HSE06": 5.25, "HISS": 6.27, "r²SCAN": 4.73}, {"member": "0.8 Å into the Ge from interface 2, Ge(001) under GeO₂ (at O161, which was bonded to two Ge)", "note": "In charge −2 the atoms ended in different forms in HSE06 and r²SCAN, so part of their difference is one of structure. A cell of twice the area moves HSE06's energy of charge −1 by +0.21 eV and −2 by +0.18 eV, so the values aren't converged to better than that.", "HSE06": 4.81, "HISS": 5.66, "r²SCAN": 4.27}], "agreement": {"margin": 0.05, "all methods": {"on_each_member's_sign": {"agree": 5, "disagree": 0}, "on_each_pair's_order": {"agree": 9, "disagree": 0, "too_close_to_tell": 1}}, "HISS against HSE06": {"on_each_member's_sign": {"agree": 5, "disagree": 0}, "on_each_pair's_order": {"agree": 9, "disagree": 0, "too_close_to_tell": 1}, "mean_difference": 0.928, "mean_absolute_difference_as_percent_of_the_mean_size": 17.5, "mean_absolute_difference_in_changes_between_members_as_percent_of_their_mean_size": 25.0}, "r²SCAN against HSE06": {"on_each_member's_sign": {"agree": 5, "disagree": 0}, "on_each_pair's_order": {"agree": 9, "disagree": 0, "too_close_to_tell": 1}, "mean_difference": -0.576, "mean_absolute_difference_as_percent_of_the_mean_size": 10.8, "mean_absolute_difference_in_changes_between_members_as_percent_of_their_mean_size": 17.4}}}]}